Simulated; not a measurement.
{"conductor": "HfN (rock salt)", "space_group": "Fm-3m (225)", "shape": "a free-standing (100) film", "atoms_in_the_bare_cut's_repeat": "Hf3N3", "nominal_thickness_nm_at_r²SCAN's_lattice": 0.68, "series": ["The (100) films of HfN (rock salt)", "Conductors' bare films of about 0.7 nm in thickness"], "about": "The ballistic conductance counts the channels that are open along the current, with the atoms at rest. It's the most that this perfect periodic structure could pass, with ideal contacts, and isn't a resistivity: a real line conducts far less once it's longer than a mean free path, and roughness can scatter its surface's states most.", "method": "Plane-wave PAW DFT in VASP, in r²SCAN, PBEsol, RPBE and PBEsol+SOC, at 450 eV, with the datasets N and Hf_pv, about 15 Å of vacuum and no dipole correction. The structure is r²SCAN's, and in PBEsol and RPBE it's scaled evenly to that method's own bulk volume, without being relaxed again. PBEsol+SOC adds spin–orbit coupling to PBEsol's converged potential, without further self-consistency. The self-consistent run, which gives the work function, has a Gaussian smearing of 0.06 eV, and k-points that span 60 Å or more. In its fixed potential we took the bands and their slopes at 321 k-points in r²SCAN, on a mesh that is 2 times as fine near the Fermi level. Our own script then continued each level linearly across its cell of that mesh, found the chemical potential at 300 K, and averaged the number of open channels over the electrons' energies. The bulk's values are calculated likewise, along the same direction. The nominal thickness is that of a layer that holds the conductor's atoms at the bulk's mean volume for an atom. The excess energy is at 0 K, over as much of the bulk crystal as its atoms make. 1 fΩ m² is 10⁻¹⁵ Ω m², and one quantum is 77.5 µS.", "structure_found_by": "It's a flat cut through the crystal. It keeps r²SCAN's bulk lattice along its plane, in the shortest repeat. PBEsol relaxed all its atoms, both as cut and from a shaken start with no symmetry. The shaken one ended no lower, to within 4 meV, so r²SCAN then relaxed the other. Longer repeats and other packings weren't searched, so it needn't be the lowest form, and a real film might reconstruct or break up. r²SCAN's relaxation has 0.1 eV of smearing, and k-points that span 40 Å or more. With those it also tried a start with parallel moments and one with mixed signs. No moment of 0.1 μB stayed that lowers the cell by 3 meV, so the final runs start with no spin.", "tests": "Our sums gave free electrons' exact conductance within 1% in one, two and three dimensions, but they can miscount at a node or a small gap, usually upwards, unless the mesh there is very fine. Several metals' bulk conductances are within about 1% of those that a second code, our DFT code, gave by another method, and CoSi's and CuAl2's within 3%. A finer mesh moved most tested bulks' by at most about 1%. In seven films, of Cu, Ru, Mo, NiAl, MoP, CoSi and NbAs, a cutoff of 600 eV, 5 Å more vacuum, denser k-points or a finer mesh for the bands moved r²SCAN's conductance by at most 1.1%, its excess energy by 0.4% and its work function by 0.03 eV (0.7%). ", "lab_check": "The conductance hasn't been checked against measurements. The work functions missed our check, on 24 clean faces of ten elements, in films of 1.5 nm or more, against Derry, Kern and Worth's recommended values (as arXiv:1902.07811 quotes them). On average r²SCAN's were 0.28 eV (5.9%) off, PBEsol's 0.20 eV (4.2%) and RPBE's 0.41 eV (8.7%), mostly too low, where our mark was 5%. Their changes between faces were 38 to 43% off, against a mark of 35%, though about 89% had the right sign.", "results": {"r²SCAN": {"ballistic_conductance_along": {"[011]": {"in_quanta_of_2e2_over_h_per_nm_of_width": 8.06, "per_area_of_the_cross_section_per_fOhm_m2": 0.924, "the_bulk's_per_fOhm_m2": 1.15, "over_the_bulk's": 0.801, "quanta_with_the_chemical_potential_shifted_by_eV": {"-0.2": 6.62, "-0.1": 7.09, "+0.1": 9.01, "+0.2": 9.27}, "conductivity_over_the_bulk's_if_all_states_had_one_lifetime": 0.671}, "[001]": {"in_quanta_of_2e2_over_h_per_nm_of_width": 7.39, "per_area_of_the_cross_section_per_fOhm_m2": 0.847, "the_bulk's_per_fOhm_m2": 1.07, "over_the_bulk's": 0.791, "quanta_with_the_chemical_potential_shifted_by_eV": {"-0.2": 6.1, "-0.1": 6.47, "+0.1": 8.32, "+0.2": 8.48}, "conductivity_over_the_bulk's_if_all_states_had_one_lifetime": 0.671}}, "density_of_states_at_the_chemical_potential_per_eV_and_atom_of_the_conductor": 0.329, "the_bulk's_density_of_states": 0.293, "work_function_eV": 2.09, "excess_energy_eV_per_atom": 0.348, "excess_energy_per_nominal_surface_J_m2": 1.65}, "PBEsol": {"lengths_scaled_by": 0.9955, "ballistic_conductance_along": {"[011]": {"in_quanta_of_2e2_over_h_per_nm_of_width": 8.36, "per_area_of_the_cross_section_per_fOhm_m2": 0.962, "the_bulk's_per_fOhm_m2": 1.17, "over_the_bulk's": 0.822, "quanta_with_the_chemical_potential_shifted_by_eV": {"-0.2": 6.89, "-0.1": 7.67, "+0.1": 9.16, "+0.2": 9.32}, "conductivity_over_the_bulk's_if_all_states_had_one_lifetime": 0.696}, "[001]": {"in_quanta_of_2e2_over_h_per_nm_of_width": 7.66, "per_area_of_the_cross_section_per_fOhm_m2": 0.882, "the_bulk's_per_fOhm_m2": 1.08, "over_the_bulk's": 0.818, "quanta_with_the_chemical_potential_shifted_by_eV": {"-0.2": 6.36, "-0.1": 7.03, "+0.1": 8.42, "+0.2": 8.5}, "conductivity_over_the_bulk's_if_all_states_had_one_lifetime": 0.696}}, "density_of_states_at_the_chemical_potential_per_eV_and_atom_of_the_conductor": 0.312, "the_bulk's_density_of_states": 0.297, "work_function_eV": 2.26, "excess_energy_eV_per_atom": 0.357, "excess_energy_per_nominal_surface_J_m2": 1.71}, "RPBE": {"lengths_scaled_by": 1.0108, "ballistic_conductance_along": {"[011]": {"in_quanta_of_2e2_over_h_per_nm_of_width": 8.37, "per_area_of_the_cross_section_per_fOhm_m2": 0.949, "the_bulk's_per_fOhm_m2": 1.13, "over_the_bulk's": 0.839, "quanta_with_the_chemical_potential_shifted_by_eV": {"-0.2": 6.65, "-0.1": 7.28, "+0.1": 9.19, "+0.2": 9.3}, "conductivity_over_the_bulk's_if_all_states_had_one_lifetime": 0.692}, "[001]": {"in_quanta_of_2e2_over_h_per_nm_of_width": 7.7, "per_area_of_the_cross_section_per_fOhm_m2": 0.873, "the_bulk's_per_fOhm_m2": 1.04, "over_the_bulk's": 0.838, "quanta_with_the_chemical_potential_shifted_by_eV": {"-0.2": 6.14, "-0.1": 6.67, "+0.1": 8.5, "+0.2": 8.5}, "conductivity_over_the_bulk's_if_all_states_had_one_lifetime": 0.692}}, "density_of_states_at_the_chemical_potential_per_eV_and_atom_of_the_conductor": 0.368, "the_bulk's_density_of_states": 0.315, "work_function_eV": 2.17, "excess_energy_eV_per_atom": 0.269, "excess_energy_per_nominal_surface_J_m2": 1.25}, "PBEsol+SOC": {"lengths_scaled_by": 0.9955, "ballistic_conductance_along": {"[011]": {"in_quanta_of_2e2_over_h_per_nm_of_width": 7.83, "per_area_of_the_cross_section_per_fOhm_m2": 0.901, "the_bulk's_per_fOhm_m2": 1.15, "over_the_bulk's": 0.786, "quanta_with_the_chemical_potential_shifted_by_eV": {"-0.2": 6.83, "-0.1": 7.41, "+0.1": 8.07, "+0.2": 8.35}, "conductivity_over_the_bulk's_if_all_states_had_one_lifetime": 0.662}, "[001]": {"in_quanta_of_2e2_over_h_per_nm_of_width": 7.17, "per_area_of_the_cross_section_per_fOhm_m2": 0.826, "the_bulk's_per_fOhm_m2": 1.05, "over_the_bulk's": 0.787, "quanta_with_the_chemical_potential_shifted_by_eV": {"-0.2": 6.32, "-0.1": 6.86, "+0.1": 7.26, "+0.2": 7.56}, "conductivity_over_the_bulk's_if_all_states_had_one_lifetime": 0.662}}, "density_of_states_at_the_chemical_potential_per_eV_and_atom_of_the_conductor": 0.373, "the_bulk's_density_of_states": 0.295}}, "agreement_on_the_conductance_per_area": {"[011]": {"range_across_methods_as_percent_of_their_mean": 7, "it_is": "below the bulk's in every method"}, "[001]": {"range_across_methods_as_percent_of_their_mean": 7, "it_is": "below the bulk's in every method"}}, "inside_the_film": {"about": "In r²SCAN. The shares of the conductance along [011] weigh each state by its projections on the atoms' spheres, which favour d orbitals.", "layers": 3, "spacings_of_the_top_layers_in_the_bulk_and_here_A": [[2.253, 2.239], [2.253, 2.239]], "percent_of_the_conductance_by_layer_from_the_top": [["HfN", 28.5], ["HfN", 43.1], ["HfN", 28.5]]}, "structure_in_r²SCAN": {"repeat_A": [[3.1866, 0.0, 0.0], [0.0, 3.1866, 0.0]], "currents'_directions": {"[011]": [1.0, 0.0, 0.0], "[001]": [0.707, 0.707, 0.0]}, "atoms_A": [["N", 1.593, 1.593, 7.395], ["Hf", 0.0, 0.0, 7.627], ["N", 0.0, 0.0, 9.75], ["Hf", 1.593, 1.593, 9.75], ["N", 1.593, 1.593, 12.105], ["Hf", 0.0, 0.0, 11.873]]}, "run_times": ["r²SCAN relaxation of a bulk crystal, in VASP, 2 runs (2 atoms): 39 to 47 s each on 16 vCPUs (AMD EPYC, Intel Xeon).", "r²SCAN bands of a bulk crystal, in VASP (2 atoms): 215 s on 16 vCPUs (AMD EPYC).", "PBEsol relaxation of a bulk crystal, in VASP, 2 runs (2 atoms): 14 to 15 s each on 16 vCPUs (AMD EPYC, Intel Xeon).", "PBEsol bands of a bulk crystal, in VASP (2 atoms): 119 s on 16 vCPUs (AMD EPYC).", "RPBE relaxation of a bulk crystal, in VASP, 2 runs (2 atoms): 7 to 13 s each on 16 vCPUs (AMD EPYC).", "RPBE bands of a bulk crystal, in VASP (2 atoms): 96 s on 16 vCPUs (Intel Xeon).", "PBEsol bands with spin–orbit coupling of a bulk crystal, in VASP (2 atoms): 427 s on 16 vCPUs (Intel Xeon).", "PBEsol relaxation of a film, in VASP, 2 runs (6 atoms): 54 to 316 s each on 16 vCPUs (AMD EPYC).", "r²SCAN relaxation of a film, in VASP (6 atoms): 182 s on 16 vCPUs (AMD EPYC).", "r²SCAN single point of a film, in VASP, 2 runs (6 atoms): 163 to 214 s each on 16 vCPUs (Intel Xeon).", "r²SCAN bands of a film, in VASP (6 atoms): 892 s on 16 vCPUs (Intel Xeon).", "r²SCAN single point of a bulk crystal, in VASP (2 atoms): 93 s on 16 vCPUs (AMD EPYC).", "PBEsol bands of a film, in VASP (6 atoms): 356 s on 16 vCPUs (Intel Xeon).", "PBEsol single point of a bulk crystal, in VASP (2 atoms): 36 s on 16 vCPUs (AMD EPYC).", "RPBE bands of a film, in VASP (6 atoms): 330 s on 16 vCPUs (Intel Xeon).", "RPBE single point of a bulk crystal, in VASP (2 atoms): 34 s on 16 vCPUs (Intel Xeon).", "PBEsol bands with spin–orbit coupling of a film, in VASP (6 atoms): 997 s on 16 vCPUs (AMD EPYC)."]}